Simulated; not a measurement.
{"step": "Ir(MeCp)(cod)* + O* → Ir(MeCp)* + cyclo[CH(O)CH2CH2CHCHCH2CH2CH]*", "abbreviations": {"MeCp": "methylcyclopentadienyl, C6H7", "cod": "1,5-cyclooctadiene, C8H12"}, "face": "Ir(211)", "about": "Part of a network of reactions for the thermal atomic layer deposition of Ir on itself. The slab was cut from the crystal at rev-vdW-DF2's lattice (a = 3.859 Å), and is 8.5 Å thick, with its lowest 50% of atoms held. It has (111) terraces three atoms wide, between (100) steps. In rev-vdW-DF2's tests of this slab with Cl, CO and an adatom, a finer k-mesh than the energies' moved an energy of adsorption by up to 0.008 eV (0.4%), a wider cell (where the site was the same) by 0.009 eV (0.5%), and more held layers by 0.02 eV (1.2%), where the percentages are of those energies' mean size.", "method": "Plane-wave PAW DFT in our DFT code. rev-vdW-DF2 made the structures and vibrations, from starts that learned potentials proposed, and r²SCAN+rVV10, optB88-vdW and RPBE are single points on those structures. optB88-vdW is close kin to rev-vdW-DF2, so their agreement shows little, and RPBE has no dispersion, so it binds large fragments too weakly. A star marks what is adsorbed. Each fragment is alone in its cell on a clean face, where a film that grows is crowded and rough. Energies are electronic, with no zero-point energy unless they say so. The slab is Ir120, with its lowest 60 atoms held, in a cell of 1.82 nm² by 27.5 Å, with a dipole correction. Its k-mesh is 2×2 shifted for structures and 2×2 shifted for energies, which are extrapolated from a Gaussian smearing of 0.2 eV. Each energy had a search for lower electronic states. rev-vdW-DF2's also tested for a magnet, and the other methods have spin only where it found one. Wavenumbers are with the slab held still, so by the reduced mass the stretch of a bond to one of its atoms is too low, by up to about half where that atom is much the lighter. Reactants and products are each at their lowest found, and apart, from runs that aren't among those timed here. For a metal complex that any cycle doses, a whole silane, H2, O2, O3 and N2O, that is only among the forms in which it lands from the gas. Atoms count as bonded within 1.22 times the sum of their covalent radii plus 0.1 Å, and hollows of different stacking aren't told apart.", "search": "The learned potential PET-MAD began 64 scans, and refined the lowest. Another learned potential climbed from 32 copies of the lowest tops. DFT tried 2 of the lowest paths, and a lower one may exist. Moves between sites and conformers are taken to be faster than the step. One calculator jumped between all these structures, which is the likely cause of any warning on its trajectory's energy.", "known_errors": ["Against 15 barriers of small molecules on Ru, Rh, Ir and NiAl, derived from measurements (three are those of functionals that match molecular beams, one of them RPBE), the mean absolute error was 0.41 eV (46% of the mean size) in rev-vdW-DF2, 0.50 (55%) in r²SCAN+rVV10, 0.35 (39%) in optB88-vdW and 0.16 (18%) in RPBE. On average rev-vdW-DF2 put the 7 from the gas 0.56 eV (77%) too low, the 5 splittings on the surface 0.29 eV (31%) too low and the 3 recombinations 0.28 eV (22%) too high. In rev-vdW-DF2, 29 differences between them of over 0.2 eV (0.87 on average) were 58% off, and 86% had the right sign. So rev-vdW-DF2 missed our pass mark (0.2 eV and 25%, with differences under 50% off and 85% right in sign). RPBE met it. Trends between faces are barely tested. No measured case had a halogen, a precursor or a large ligand, or was on Mo or a silicide.", "In all 26 whole reactions that were checked against tabulated enthalpies (of metal halides, carbonyls and RuO₄), all four methods put the way from the gaseous precursor to the film too far uphill, by a mean 1.6 to 1.9 eV a molecule (47% to 57% of the mean size). Their spread doesn't show this error, and how it's shared among the steps is unknown.", "A random 162 steps were searched again on PET-MAD alone, about three times as hard and from another seed. In rev-vdW-DF2 its top was over 0.1 eV lower (about 14% of a typical barrier) in 24, and that much higher in 11. Only 10 of the lower ones were converged saddles that lead to the products, and those were at most 0.5 eV lower.", "As a test of the program alone, VASP made r²SCAN+rVV10 single points on the same structures for 1099 steps of smaller fragments without spin. Its barriers differed from our DFT code's by a mean 0.004 eV (0.6% of their mean size), and by at most 0.03."], "outcome": "The top is a saddle that was converged on DFT's forces, with a negative curvature along its mode. DFT relaxations from its two sides gave the structures before and after it. Those could stop at 0.05 eV/Å, so either may be a shelf and no true minimum.", "reaction_energy_eV": {"rev-vdW-DF2": -0.5, "r²SCAN+rVV10": -0.55, "optB88-vdW": -0.55, "RPBE": -1.0, "range": "0.50 eV, 77% of their mean size (0.05 eV without RPBE)", "signs": "agree"}, "in_rev-vdW-DF2": {"apart": {"Ir(MeCp)(cod)*": "Ir to 4 Ir; C to 1 Ir (×6)", "O*": "O to 2 Ir", "Ir(MeCp)*": "Ir to 5 Ir", "cyclo[CH(O)CH2CH2CHCHCH2CH2CH]*": "O to 1 Ir; C to 1 Ir (×3)"}, "along_the_path": {"before": {"eV_against_the_top_on_the_structures_mesh": -1.96, "parting_Ir1–C27_Å": 2.08, "forming_C27–O35_Å": 2.75, "bonded": "Ir to 2 Ir; C to 1 Ir (×5); O to 2 Ir"}, "top": {"eV_against_the_top_on_the_structures_mesh": 0.0, "parting_Ir1–C27_Å": 2.44, "forming_C27–O35_Å": 1.89, "bonded": "Ir to 4 Ir; C to 1 Ir (×5); O to 2 Ir"}, "after": {"eV_against_the_top_on_the_structures_mesh": -0.85, "parting_Ir1–C27_Å": 3.29, "forming_C27–O35_Å": 1.44, "bonded": "Ir to 4 Ir; C to 1 Ir (×5); O to 2 Ir"}}, "at_the_top": {"bonds_to_the_slab_Å": {"Ir1–Ir(s)": [2.44, 2.57, 3.01, 3.01], "C6–Ir(s)": [2.26], "C7–Ir(s)": [2.23], "C11–Ir(s)": [2.22], "C13–Ir(s)": [2.14], "C25–Ir(s)": [2.15], "O35–Ir(s)": [1.93, 2.11]}, "own_bonds_Å": {"C2–C6": 1.5, "C6–C7": 1.44, "Ir1–C9": 2.11, "C7–C9": 1.49, "C9–C11": 1.52, "C6–C13": 1.49, "C11–C13": 1.45, "C15–C17": 1.34, "C17–C19": 1.5, "C19–H21": 1.15, "C19–C22": 1.53, "C22–C25": 1.53, "Ir1–C27": 2.44, "C25–C27": 1.5, "Ir1–H28": 1.85, "C27–H28": 1.16, "C27–C29": 1.5, "C15–C32": 1.51, "C29–C32": 1.55}, "bader_charge_e": -0.53, "bader_charges_e": {"Ir1": 0.18, "C2": 0.03, "C6": -0.06, "C7": -0.11, "C9": -0.09, "C11": -0.1, "C13": -0.1, "C15": -0.04, "C17": -0.04, "C19": 0.01, "C22": 0.03, "C25": -0.08, "C27": 0.02, "C29": 0.05, "C32": 0.05, "O35": -0.77}, "work_function_eV": {"clean": 5.53, "with_it": 4.36}, "d_band_centre_of_the_bonded_atoms_when_clean_eV": -2.06, "largest_move_of_a_slab_atom_Å": 0.27, "wavenumbers_cm-1": "485i 49 62 69 82 90 103 114 136 146 155 190 197 209 211 223 244 258 287 313 324 330 361 364 413 422 467 511 553 585 601 606 619 655 693 752 753 791 801 819 824 831 843 863 896 906 914 923 934 944 961 976 983 998 999 1024 1026 1029 1067 1117 1136 1146 1162 1183 1197 1203 1222 1249 1256 1273 1279 1300 1304 1309 1321 1336 1352 1358 1383 1385 1389 1404 1416 1424 1441 1651 2246 2384 2584 2880 2903 2913 2914 2923 2943 2948 2961 2972 2989 3015 3020 3052 3058 3079 3091"}}, "notes": ["Whatever has over nine atoms other than H is in a wider cell than the rest. Each energy is taken against its own cell's clean slab."], "doubts": ["Some of these results are doubtful; see the notes after them."], "notes_on_the_results": {"doubts": ["Ir(MeCp)(cod)* has a ring that lies on the slab, and holds its Ir by only one carbon, so it's well on the way to splitting."]}, "run_times": ["a search for a fragment's poses with the learned potential PET-MAD (154 atoms): 2,899 s on 16 vCPUs (Intel Xeon).", "a search for a step's saddles with the learned potential PET-MAD (155 atoms): 7,567 s on 16 vCPUs (AMD EPYC).", "rev-vdW-DF2 search for a saddle and its ends in our DFT code, with the learned potential PET-MAD choosing the steps (155 atoms): 6,771 s on 16 vCPUs (AMD EPYC).", "rev-vdW-DF2 relaxation of a slab in our DFT code (120 atoms): 117 s on 16 vCPUs (AMD EPYC).", "rev-vdW-DF2 single point on a slab in our DFT code, with a search for lower electronic states, 3 runs (120 to 155 atoms): 104 to 994 s each on 16 vCPUs (AMD EPYC, Intel Xeon).", "r²SCAN+rVV10 single point on a slab in our DFT code, with a search for lower electronic states, 2 runs (120 to 155 atoms): 311 to 351 s each on 16 vCPUs (AMD EPYC).", "optB88-vdW single point on a slab in our DFT code, with a search for lower electronic states, 2 runs (120 to 155 atoms): 120 to 331 s each on 16 vCPUs (AMD EPYC, Intel Xeon).", "RPBE single point on a slab in our DFT code, with a search for lower electronic states, 2 runs (120 to 155 atoms): 76 to 105 s each on 16 vCPUs (AMD EPYC, Intel Xeon).", "searches for saddles and their ends with a learned potential, and not DFT (155 atoms): 45 s on one shared H100.", "rev-vdW-DF2 force constants of an adsorbate by finite differences in our DFT code, 6 runs (155 atoms): 1,524 to 6,517 s each on 16 vCPUs (AMD EPYC, Intel Xeon)."]}